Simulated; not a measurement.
{"material": "A free film of polar orthorhombic (Pca2₁) HfO2 with (111) faces, 10 layers of cations thick, at its crystal's own lattice, with 1 × (F⁻ added on the polarisation's positive face and O replaced by F on its negative one) in the cell", "series": ["A free film of polar orthorhombic (Pca2₁) HfO2 with (111) faces, at its crystal's own lattice, with 1 × (F⁻ added on the polarisation's positive face and O replaced by F on its negative one) in the cell. What changes is the thickness.", "A free film of polar orthorhombic (Pca2₁) HfO2 with (111) faces, 10 layers of cations thick, at its crystal's own lattice. What changes is what cancels the polarisation's bound charge.", "A free film of a compound in the phase polar orthorhombic (Pca2₁) with (111) faces, 10 layers of cations thick, at its crystal's own lattice, with 1 × (F⁻ added on the polarisation's positive face and O replaced by F on its negative one) in the cell. What changes is the compound."], "method": "Plane-wave PAW DFT in VASP 6.6.1, with static nuclei and a 600 eV cutoff, on a neutral periodic film of Hf40O79F2 with 14 Å of vacuum and a dipole correction. It was cut from the crystal's r²SCAN+rVV10 structure (indexed on a cell of 5.225, 5.015 and 5.038 Å at 90.0°, 90.0° and 90.0°), with a face of 7.108 × 7.242 Å at 60.8°. Energies are on a 1×2 k-mesh that is shifted off Γ. Levels are on a 2×2 one with Γ, which can miss a band's edge, and so are HSE06's energies, as differences from r²SCAN+rVV10's. One-shot HSE06 is HSE06's energy and levels on r²SCAN+rVV10's orbitals, without self-consistency. There is no vibrational energy, substrate or electrode. The learned potential PET-MAD, with an electrostatic term of ours, relaxed 768 arrangements of a face on 1 cut of the crystal, with the inside held, and then 33 whole films. It also relaxed 1 start made from the forms that like films take at another thickness or strain, in a smaller cell or in a like compound. With steps from PET-MAD, r²SCAN+rVV10 relaxed 2 structures, and this is the lowest that keeps the phase. The others ended +0.21 eV from it. No larger cell was searched, and no other phase unless this film or a like one fell into it. Every atom was free, with no symmetry. The other functionals' values are single points on that structure and on its crystal's. By our own marks, a film keeps its phase if at most a twentieth of its middle layers' bonds break, as few are new, and as vectors they lie within 0.35 Å of the crystal's on average. A bond that moves by over 1.2 Å counts as broken.", "known_errors": ["We have no measured energy for this sort of ending.", "The crystals' ionisation energies in HSE06, one-shot or self-consistent, against 9 from photoemission on oxides and GaN: 7% off on average (our mark is 10%), and 3 are too large in size; the changes between them are 71% off (mark 50%), and 24 of 27 go the right way. This missed our marks.", "A search with twice the effort, from another seed, found a lower form, by over 0.02 J/m², in 3 of 34 films with an ending or moved ions that keep their phase. The largest gain was 0.09 J/m², or 8% of their mean surface energy.", "The records give the forms so found, but a film with no such start may have missed as much.", "In PBEsol, Quantum ESPRESSO's energies for each area differ from VASP's by 1.1% on average, in 82 of our bare films.", "On average over the 348 of our bare HfO2 films that had both, one-shot HSE06 differs from self-consistent HSE06 by 0.3% in the energy for each area, +0.05 eV (+0.6%) in the ionisation energy and +0.13 eV (+2.5%) in the gap.", "Another code, our DFT code, with its own PAW files, puts the polar, antipolar and tetragonal crystals' r²SCAN+rVV10 energies over the monoclinic's within 2.1 meV per cation of VASP's, and within 3.5%."], "thickness_at_the_crystal's_density_nm": 2.94, "r²SCAN+rVV10_phase": "Of the 137 bonds that its middle has as cut, it has broken 0, and it has made 0 new. As vectors they lie 0.01 Å from the crystal's. The coordination there is 6.8. So it keeps its phase.", "energies": {"about": "The film's energy over that of its crystal and the gases, for the area of its two faces, so it's their mean. The cell takes up 2 HF and gives off 1 H2O, as free molecules at 0 K.", "surface_energy_J_per_m2": {"r²SCAN+rVV10": 1.122, "r²SCAN": 0.881, "PBEsol": 0.847, "LDA": 1.04, "one-shot HSE06": 0.786, "spread_as_percent_of_the_main_value": 30}, "the_compound's_usual_phase": "monoclinic (P2₁/c)", "the_film's_energy_over_that_phase's_crystal_and_the_gases_meV_per_cation": {"r²SCAN+rVV10": 202.1, "r²SCAN": 185.2, "PBEsol": 178.7, "LDA": 194.4, "one-shot HSE06": 182.1}, "its_own_crystal's_part_of_that_meV_per_cation": {"r²SCAN+rVV10": 44.8, "r²SCAN": 61.7, "PBEsol": 60.0, "LDA": 48.6, "one-shot HSE06": 71.9}, "energy_of_the_change_from_the_bare_film_eV": {"for": "each pair of charges", "r²SCAN+rVV10": -4.69, "r²SCAN": -4.49, "PBEsol": -4.253, "LDA": -4.616, "one-shot HSE06": -4.092, "methods_agree_on_the_sign": "yes"}}, "r²SCAN+rVV10_stress": {"about": "The film's stress beyond its crystal's, as the mean of its two faces. It's positive where a face would shrink, and x is along the cell's first axis.", "surface_stress_N_per_m": {"xx": 4.42, "yy": 3.39, "xy": 0.09}}, "r²SCAN+rVV10_polarisation": {"the_crystal's_bound_charge_by_formal_charges": "0.91 e on each face of the cell (33 μC/cm²), positive on the bottom", "opposite_charge_of_the_moved_ions_e": 1, "cations'_mean_shift_against_the_anions_along_x_y_and_the_normal_A": {"in_the_crystal": [0.204, -0.114, -0.168], "in_the_film's_middle": [0.204, -0.115, -0.18]}, "about_that_shift": "The film's is the crystal's, plus the mean change in each middle cation's offset from the centre of the 8 anions that are its nearest in the unstrained crystal.", "that_shift_in_the_middle_along_the_crystal's_as_percent_of_it": 103}, "levels_eV": {"the_top's_vacuum_over_the_bottom's": {"r²SCAN+rVV10": -0.98, "r²SCAN": -0.99, "PBEsol": -0.87, "LDA": -0.83}, "about_the_edges": "Against the vacuum beside each face. The film's own edges are its last filled and first empty levels, wherever in the film they lie. The crystal's edges are those of the bulk, placed by the mean potential at the middle layers' cations, so they leave out surface states and confinement.", "the_film's_own_edges": {"r²SCAN+rVV10": {"top": {"ionisation_energy": 6.62, "electron_affinity": 2.28}, "bottom": {"ionisation_energy": 7.61, "electron_affinity": 3.27}, "gap": 4.34}, "one-shot HSE06": {"top": {"ionisation_energy": 7.39, "electron_affinity": 1.79}, "bottom": {"ionisation_energy": 8.37, "electron_affinity": 2.77}, "gap": 5.6}}, "the_crystal's_edges": {"r²SCAN+rVV10": {"top": {"ionisation_energy": 7.12, "electron_affinity": 2.14}, "bottom": {"ionisation_energy": 8.11, "electron_affinity": 3.13}, "gap": 4.98}, "one-shot HSE06": {"top": {"ionisation_energy": 7.87, "electron_affinity": 1.64}, "bottom": {"ionisation_energy": 8.86, "electron_affinity": 2.63}, "gap": 6.23}}, "change_in_the_crystal's_ionisation_energy_from_the_bare_film_as_the_faces'_mean": {"r²SCAN+rVV10": 0.21, "one-shot HSE06": 0.2, "methods_agree_on_the_sign": "yes"}}, "r²SCAN+rVV10_structure": {"about": "Coordinations are Hoppe's effective ones, with their weighted bond lengths. An anion's charge is Bader's, with its hydrogens'. A face's anions are those down to 1.2 Å under its outer layer of cations.", "space_group_within_0.05_A": "P1", "its_cut_leaves_two_like_faces": false, "the_crystal": {"coordination": 6.8, "bond_A": 2.131, "bader_charge_e": 2.67, "anions": ["4 O on 3 cations at 2.10 Å, -1.32 e", "4 O on 4 cations at 2.17 Å, -1.34 e"]}, "layers_of_cations_from_the_top": {"coordination": [5.9, 6.8, 6.8, 6.8, 6.8, 6.8, 6.8, 6.8, 6.8, 5.8], "bond_A": [2.105, 2.13, 2.13, 2.131, 2.131, 2.131, 2.131, 2.132, 2.13, 2.111], "bader_charge_e": [2.65, 2.67, 2.66, 2.66, 2.66, 2.66, 2.66, 2.66, 2.66, 2.65]}, "spacings_between_them_A": [2.927, 2.944, 2.938, 2.939, 2.939, 2.939, 2.939, 2.937, 2.942], "their_changes_from_the_crystal's_percent": [-0.4, 0.2, 0.0, 0.0, 0.0, 0.0, 0.0, -0.1, 0.1], "each_face's_anions_and_any_foreign_ones_inside": {"top": ["1 F on 2 cations at 2.16 Å, -0.78 e", "1 O on 2 cations at 1.99 Å, -1.26 e", "4 O on 3 cations at 2.14 Å, -1.33 e", "2 O on 4 cations at 2.17 Å, -1.33 e"], "bottom": ["1 F on 1 cation at 1.94 Å, -0.73 e", "1 O on 2 cations at 1.98 Å, -1.24 e", "4 O on 3 cations at 2.15 Å, -1.33 e", "2 O on 4 cations at 2.17 Å, -1.35 e"]}, "cell_A": [[7.108, 0.0, 0.0], [3.538, 6.319, 0.0], [0.0, 0.0, 43.2]], "fractional_positions": {"F": "0.9526 0.8460 0.8385; 0.5124 0.7164 0.1615", "O": "0.4379 0.5446 0.8312; 0.0086 0.4463 0.8267; 0.4960 0.9170 0.8255; 0.8443 0.2198 0.8156; 0.3690 0.2673 0.7972; 0.8310 0.7650 0.7891; 0.2073 0.8532 0.7888; 0.6306 0.5331 0.7704; 0.0975 0.2318 0.7636; 0.6876 0.1264 0.7609; 0.1738 0.5756 0.7580; 0.5022 0.9203 0.7461; 0.0295 0.9456 0.7293; 0.4942 0.4425 0.7220; 0.8772 0.5323 0.7202; 0.2838 0.2166 0.7020; 0.7510 0.9240 0.6960; 0.3495 0.8083 0.6933; 0.8329 0.2610 0.6895; 0.1617 0.6035 0.6783; 0.6908 0.6285 0.6613; 0.1533 0.1224 0.6535; 0.5315 0.2201 0.6521; 0.9423 0.8988 0.6342; 0.4102 0.6089 0.6281; 0.0108 0.4906 0.6251; 0.4933 0.9444 0.6215; 0.8216 0.2873 0.6103; 0.3507 0.3126 0.5932; 0.8135 0.8056 0.5855; 0.1914 0.9032 0.5841; 0.6017 0.5823 0.5662; 0.0703 0.2921 0.5600; 0.6709 0.1738 0.5572; 0.1531 0.6279 0.5534; 0.4814 0.9706 0.5423; 0.0107 0.9960 0.5251; 0.4736 0.4889 0.5175; 0.8508 0.5868 0.5160; 0.2617 0.2657 0.4982; 0.7300 0.9757 0.4920; 0.3309 0.8571 0.4891; 0.8130 0.3113 0.4854; 0.1414 0.6540 0.4743; 0.6707 0.6794 0.4571; 0.1335 0.1723 0.4494; 0.5107 0.2703 0.4480; 0.9215 0.9491 0.4302; 0.3902 0.6589 0.4240; 0.9909 0.5404 0.4211; 0.4729 0.9948 0.4173; 0.8013 0.3374 0.4063; 0.3304 0.3629 0.3890; 0.7934 0.8557 0.3815; 0.1707 0.9534 0.3800; 0.5818 0.6325 0.3621; 0.0494 0.3432 0.3559; 0.6506 0.2241 0.3531; 0.1328 0.6779 0.3493; 0.4605 0.0212 0.3384; 0.9905 0.0464 0.3212; 0.4535 0.5386 0.3134; 0.8287 0.6384 0.3118; 0.2409 0.3151 0.2939; 0.7077 0.0283 0.2884; 0.3123 0.9072 0.2852; 0.7928 0.3623 0.2811; 0.1203 0.7045 0.2712; 0.6507 0.7298 0.2524; 0.1116 0.2223 0.2451; 0.4909 0.3202 0.2434; 0.8926 0.0008 0.2276; 0.3597 0.7167 0.2209; 0.9743 0.5870 0.2166; 0.4482 0.0459 0.2137; 0.7733 0.3943 0.1977; 0.3080 0.4040 0.1816; 0.7750 0.9085 0.1779; 0.1098 0.0281 0.1775", "Hf": "0.6799 0.5795 0.8145; 0.6852 0.0540 0.8087; 0.1725 0.5984 0.8085; 0.1709 0.1290 0.8083; 0.3633 0.2571 0.7452; 0.3485 0.7466 0.7442; 0.8433 0.7966 0.7412; 0.8297 0.2886 0.7384; 0.0242 0.9374 0.6776; 0.0125 0.4260 0.6749; 0.5005 0.4841 0.6732; 0.4900 0.9708 0.6707; 0.6838 0.6214 0.6095; 0.6720 0.1100 0.6072; 0.1616 0.1663 0.6050; 0.1497 0.6550 0.6026; 0.3442 0.3047 0.5415; 0.3320 0.7933 0.5390; 0.8214 0.8499 0.5370; 0.8097 0.3382 0.5346; 0.0040 0.9881 0.4735; 0.9920 0.4766 0.4710; 0.4815 0.5332 0.4690; 0.4695 0.0218 0.4665; 0.6640 0.6714 0.4055; 0.6516 0.1604 0.4030; 0.1413 0.2168 0.4009; 0.1296 0.7049 0.3986; 0.3238 0.3548 0.3373; 0.3122 0.8428 0.3350; 0.8013 0.8996 0.3332; 0.7889 0.3891 0.3304; 0.9837 0.0378 0.2700; 0.9705 0.5294 0.2666; 0.4598 0.5851 0.2646; 0.4512 0.0706 0.2628; 0.6437 0.7286 0.2003; 0.6238 0.2103 0.1989; 0.1244 0.2637 0.1983; 0.1020 0.7754 0.1941"}}, "run_times": ["a crystal's r²SCAN+rVV10 relaxation in VASP, with steps from PET-MAD (12 atoms): 430 s on 8 vCPUs (AMD EPYC).", "a search of the faces with the learned potential PET-MAD, 5 runs (120 to 121 atoms): 395 to 594 s each on 16 vCPUs (AMD EPYC).", "a film's r²SCAN+rVV10 relaxation in VASP, with steps from PET-MAD, 11 runs (120 to 121 atoms): 2,289 to 12,545 s each on 32 vCPUs (AMD EPYC, Intel Xeon).", "relaxations with the learned potential PET-MAD, 4 runs (120 to 121 atoms): 62 to 185 s each on 8 vCPUs (AMD EPYC, Intel Xeon).", "a film's single points in VASP, in r²SCAN+rVV10, r²SCAN, PBEsol and the LDA, with Bader's charges by critic2, 2 runs (120 to 121 atoms): 3,943 to 4,075 s each on 32 vCPUs (AMD EPYC).", "a film's one-shot HSE06 single point in VASP, after one in r²SCAN+rVV10, 2 runs (120 to 121 atoms): 4,000 to 9,824 s each on 32 vCPUs (AMD EPYC, Intel Xeon).", "a crystal's single points in VASP, in r²SCAN+rVV10, r²SCAN, PBEsol and the LDA, with Bader's charges by critic2, 2 runs (12 atoms): 207 to 257 s each on 8 vCPUs (AMD EPYC).", "a crystal's one-shot HSE06 single point in VASP, after one in r²SCAN+rVV10, 3 runs (12 atoms): 124 to 188 s each on 8 vCPUs (AMD EPYC).", "a crystal's r²SCAN+rVV10 relaxation in VASP, with steps from PET-MAD (12 atoms): 473 s on 16 vCPUs (AMD EPYC).", "a crystal's single points in VASP, in r²SCAN+rVV10, r²SCAN, PBEsol and the LDA, with Bader's charges by critic2 (12 atoms): 176 s on 16 vCPUs (AMD EPYC).", "a molecule's r²SCAN+rVV10 relaxation in VASP, and its single points in the other functionals, 2 runs (2 to 3 atoms): 457 to 496 s each on 16 vCPUs (AMD EPYC)."]}